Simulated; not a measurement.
{"material": "amorphous Nb₂Si₂O₉ on 4H-SiC", "family": "amorphous insulators on GaN and silicon carbide", "design": {"channel": "4H-SiC", "host": "Nb", "guest": "Si", "share": 0.5, "nitrogen": 0}, "what": "one periodic stack of amorphous Nb₂Si₂O₉ and 4H-SiC(0001), with two interfaces", "formula": "Nb16C120H24O84Si136", "method": "Quenched from the melt with the learned potential PET-MAD, and partly relaxed in r²SCAN with the channel's inner planes held. The barriers use this stack's line-up, HSE06 edges for the channel, and dielectric-dependent PBE0 edges for the vibrating glass. The channel is two mirrored halves, whose backs are capped with hydrogen and face each other across a gap.", "check_against_measurements": {"summary": "Barriers for holes were compared with 18 photoemission values from three groups, mostly of simple oxides on GaN. A change of insulator within one group's values was 0.63 eV off, against 1.03 eV for predicting no change, but among the metal oxides alone it was hardly better than predicting no change. Barriers for electrons failed the same check (1.6 eV off, no better than no change), and oxynitrides, the interface's own dipole and the other properties are unchecked.", "properties": {"barrier for holes": {"bar": "missed, with an error in a change of 0.63 eV, where 0.5 was allowed and predicting no change gives 1.03", "least_change_taken_as_resolved": "0.65 eV"}}, "failed": {"barrier for electrons": "an error in a change of 1.63 eV, against a bar of 0.50 and 1.60 for predicting no change"}}, "known_limit": "Against 12 measured cases on GaN and SiC, ten of this method's conduction edges were within about 0.8 eV, as often high as low. MgO's was about 3 eV too low, and that of an oxide of Al and Ti 1.5 eV too high. So a change in the barrier for electrons between insulators was no better than predicting none.", "caveats": ["By our own rule, a cell is partly crystallised if its cations' strongest Bragg peak is over half a perfect crystal's. Glassy ones have 0.15 to 0.4 of it, and some lie between.", "The hybrid's gaps of these glasses can miss those of real films by about 2 eV either way. Silica's is 9.9 eV against a measured 8.9 (Afanas'ev and Stesmans, 2000), and MgO's barriers on GaN are 2.3 eV for holes and 0.1 for electrons, against a measured 1.2 and 2.8 (Supardan and colleagues, 2019)."], "against_photoemission": "This very pair wasn't compared. In the check's SiO₂ on 4H-SiC, the insulator's conduction edge over the channel's valence edge is 0.13 eV above one group's measured value, and the barrier for holes is 0.88 eV above one group's measured value. This design may miss by another amount.", "quench_ps": 13.8, "partly_crystallised": false, "strongest_bragg_peak_of_the_cations": 0.262, "barriers_ev": {"electrons": 0.904, "holes": 2.649}, "r2scan_gap_at_one_k_point_ev": 2.41, "largest_force_left_ev_angstrom": 0.099, "structure_from_learned_potential": {"lattice_angstrom": [[9.228, 5.328, 0.0], [-9.228, 5.328, 0.0], [0.0, 0.0, 48.027]], "sites_fractional": [["Si", 0.0009, 0.4969, 0.5719], ["Si", 0.1672, 0.8413, 0.5696], ["Si", 0.9999, 0.0066, 0.5683], ["Si", 0.1668, 0.336, 0.5702], ["Si", 0.3351, 0.6793, 0.5711], ["Si", 0.3286, 0.1681, 0.5689], ["Si", 0.5012, 0.5071, 0.5699], ["Si", 0.6692, 0.8356, 0.5693], ["Si", 0.5029, 0.011, 0.5722], ["Si", 0.6617, 0.3411, 0.573], ["Si", 0.8409, 0.6744, 0.57], ["Si", 0.8276, 0.1615, 0.5737], ["C", 0.1634, 0.6695, 0.5583], ["C", 0.3355, 0.0045, 0.5572], ["C", 0.1671, 0.1722, 0.5555], ["C", 0.3332, 0.5076, 0.5587], ["C", 0.5028, 0.8422, 0.558], ["C", 0.498, 0.337, 0.558], ["C", 0.6699, 0.6686, 0.557], ["C", 0.8323, 0.0032, 0.5567], ["C", 0.6685, 0.1764, 0.5594], ["C", 0.8333, 0.5011, 0.5594], ["C", 0.002, 0.8401, 0.5564], ["C", 0.997, 0.3303, 0.5586], ["Si", 0.1658, 0.6667, 0.5185], ["Si", 0.334, 0.0006, 0.518], ["Si", 0.1666, 0.1677, 0.5172], ["Si", 0.3331, 0.5015, 0.5185], ["Si", 0.5004, 0.8354, 0.5185], ["Si", 0.5002, 0.3337, 0.5182], ["Si", 0.6674, 0.667, 0.5179], ["Si", 0.8331, 0.0012, 0.518], ["Si", 0.6674, 0.169, 0.5192], ["Si", 0.8329, 0.4991, 0.5189], ["Si", 0.0002, 0.8344, 0.5176], ["Si", 0.9987, 0.3319, 0.5188], ["C", 0.1667, 0.5, 0.5052], ["C", 0.3333, 0.8333, 0.5052], ["C", 0.1667, 1.0, 0.5052], ["C", 0.3333, 0.3333, 0.5052], ["C", 0.5, 0.6667, 0.5052], ["C", 0.5, 0.1667, 0.5052], ["C", 0.6667, 0.5, 0.5052], ["C", 0.8333, 0.8333, 0.5052], ["C", 0.6667, 1.0, 0.5052], ["C", 0.8333, 0.3333, 0.5052], ["C", 0.0, 0.6667, 0.5052], ["C", 0.0, 0.1667, 0.5052], ["Si", 0.1667, 0.5, 0.4657], ["Si", 0.3333, 0.8333, 0.4657], ["Si", 0.1667, 1.0, 0.4657], ["Si", 0.3333, 0.3333, 0.4657], ["Si", 0.5, 0.6667, 0.4657], ["Si", 0.5, 0.1667, 0.4657], ["Si", 0.6667, 0.5, 0.4657], ["Si", 0.8333, 0.8333, 0.4657], ["Si", 0.6667, 1.0, 0.4657], ["Si", 0.8333, 0.3333, 0.4657], ["Si", 0.0, 0.6667, 0.4657], ["Si", 0.0, 0.1667, 0.4657], ["C", 0.1667, 0.6667, 0.4526], ["C", 0.3333, 0.0, 0.4526], ["C", 0.1667, 0.1667, 0.4526], ["C", 0.3333, 0.5, 0.4526], ["C", 0.5, 0.8333, 0.4526], ["C", 0.5, 0.3333, 0.4526], ["C", 0.6667, 0.6667, 0.4526], ["C", 0.8333, 0.0, 0.4526], ["C", 0.6667, 0.1667, 0.4526], ["C", 0.8333, 0.5, 0.4526], ["C", 0.0, 0.8333, 0.4526], ["C", 0.0, 0.3333, 0.4526], ["Si", 0.1667, 0.6667, 0.4133], ["Si", 0.3333, 0.0, 0.4133], ["Si", 0.1667, 0.1667, 0.4133], ["Si", 0.3333, 0.5, 0.4133], ["Si", 0.5, 0.8333, 0.4133], ["Si", 0.5, 0.3333, 0.4133], ["Si", 0.6667, 0.6667, 0.4133], ["Si", 0.8333, 0.0, 0.4133], ["Si", 0.6667, 0.1667, 0.4133], ["Si", 0.8333, 0.5, 0.4133], ["Si", 0.0, 0.8333, 0.4133], ["Si", 0.0, 0.3333, 0.4133], ["C", 1.0, 0.5, 0.4003], ["C", 0.1667, 0.8333, 0.4003], ["C", 0.0, 0.0, 0.4003], ["C", 0.1667, 0.3333, 0.4003], ["C", 0.3333, 0.6667, 0.4003], ["C", 0.3333, 0.1667, 0.4003], ["C", 0.5, 0.5, 0.4003], ["C", 0.6667, 0.8333, 0.4003], ["C", 0.5, 1.0, 0.4003], ["C", 0.6667, 0.3333, 0.4003], ["C", 0.8333, 0.6667, 0.4003], ["C", 0.8333, 0.1667, 0.4003], ["Si", 1.0, 0.5, 0.3609], ["Si", 0.1667, 0.8333, 0.3609], ["Si", 0.0, 0.0, 0.3609], ["Si", 0.1667, 0.3333, 0.3609], ["Si", 0.3333, 0.6667, 0.3609], ["Si", 0.3333, 0.1667, 0.3609], ["Si", 0.5, 0.5, 0.3609], ["Si", 0.6667, 0.8333, 0.3609], ["Si", 0.5, 1.0, 0.3609], ["Si", 0.6667, 0.3333, 0.3609], ["Si", 0.8333, 0.6667, 0.3609], ["Si", 0.8333, 0.1667, 0.3609], ["C", 0.1667, 0.6667, 0.3478], ["C", 0.3333, 0.0, 0.3478], ["C", 0.1667, 0.1667, 0.3478], ["C", 0.3333, 0.5, 0.3478], ["C", 0.5, 0.8333, 0.3478], ["C", 0.5, 0.3333, 0.3478], ["C", 0.6667, 0.6667, 0.3478], ["C", 0.8333, 0.0, 0.3478], ["C", 0.6667, 0.1667, 0.3478], ["C", 0.8333, 0.5, 0.3478], ["C", 0.0, 0.8333, 0.3478], ["C", 0.0, 0.3333, 0.3478], ["H", 0.1667, 0.6667, 0.3255], ["H", 0.3333, 0.0, 0.3255], ["H", 0.1667, 0.1667, 0.3255], ["H", 0.3333, 0.5, 0.3255], ["H", 0.5, 0.8333, 0.3255], ["H", 0.5, 0.3333, 0.3255], ["H", 0.6667, 0.6667, 0.3255], ["H", 0.8333, 0.0, 0.3255], ["H", 0.6667, 0.1667, 0.3255], ["H", 0.8333, 0.5, 0.3255], ["H", 0.0, 0.8333, 0.3255], ["H", 0.0, 0.3333, 0.3255], ["Si", 0.9984, 0.5059, 0.9982], ["Si", 0.1663, 0.8332, 0.9992], ["Si", 0.0037, 0.0048, 0.9992], ["Si", 0.1677, 0.3362, 0.0007], ["Si", 0.3332, 0.6706, 0.9996], ["Si", 0.3332, 0.1701, 0.9998], ["Si", 0.4989, 0.5025, 0.0005], ["Si", 0.665, 0.8327, 0.0009], ["Si", 0.5005, 1.0, 0.0006], ["Si", 0.6678, 0.336, 0.0011], ["Si", 0.8303, 0.6646, 0.0003], ["Si", 0.8331, 0.1696, 0.9983], ["C", 0.1661, 0.6681, 0.0127], ["C", 0.3331, 0.0019, 0.0119], ["C", 0.1674, 0.1686, 0.0137], ["C", 0.3332, 0.5037, 0.0131], ["C", 0.4998, 0.8343, 0.0139], ["C", 0.4992, 0.3349, 0.0129], ["C", 0.666, 0.6676, 0.0135], ["C", 0.8345, 0.0023, 0.0117], ["C", 0.6667, 0.1674, 0.0127], ["C", 0.8337, 0.5015, 0.0139], ["C", 0.9995, 0.835, 0.0118], ["C", 0.999, 0.3369, 0.0116], ["Si", 0.1663, 0.6666, 0.052], ["Si", 0.3331, 0.0002, 0.052], ["Si", 0.1667, 0.1668, 0.0526], ["Si", 0.3333, 0.5009, 0.0524], ["Si", 0.4997, 0.8332, 0.0527], ["Si", 0.4996, 0.3336, 0.0524], ["Si", 0.6665, 0.6666, 0.0526], ["Si", 0.8339, 0.0008, 0.0519], ["Si", 0.667, 0.1667, 0.0523], ["Si", 0.8339, 0.5003, 0.0526], ["Si", 0.0, 0.8337, 0.0519], ["Si", 0.9994, 0.3342, 0.0517], ["C", 0.1667, 0.5, 0.0654], ["C", 0.3333, 0.8333, 0.0654], ["C", 0.1667, 1.0, 0.0654], ["C", 0.3333, 0.3333, 0.0654], ["C", 0.5, 0.6667, 0.0654], ["C", 0.5, 0.1667, 0.0654], ["C", 0.6667, 0.5, 0.0654], ["C", 0.8333, 0.8333, 0.0654], ["C", 0.6667, 1.0, 0.0654], ["C", 0.8333, 0.3333, 0.0654], ["C", 0.0, 0.6667, 0.0654], ["C", 0.0, 0.1667, 0.0654], ["Si", 0.1667, 0.5, 0.1049], ["Si", 0.3333, 0.8333, 0.1049], ["Si", 0.1667, 1.0, 0.1049], ["Si", 0.3333, 0.3333, 0.1049], ["Si", 0.5, 0.6667, 0.1049], ["Si", 0.5, 0.1667, 0.1049], ["Si", 0.6667, 0.5, 0.1049], ["Si", 0.8333, 0.8333, 0.1049], ["Si", 0.6667, 1.0, 0.1049], ["Si", 0.8333, 0.3333, 0.1049], ["Si", 0.0, 0.6667, 0.1049], ["Si", 0.0, 0.1667, 0.1049], ["C", 0.1667, 0.6667, 0.118], ["C", 0.3333, 0.0, 0.118], ["C", 0.1667, 0.1667, 0.118], ["C", 0.3333, 0.5, 0.118], ["C", 0.5, 0.8333, 0.118], ["C", 0.5, 0.3333, 0.118], ["C", 0.6667, 0.6667, 0.118], ["C", 0.8333, 0.0, 0.118], ["C", 0.6667, 0.1667, 0.118], ["C", 0.8333, 0.5, 0.118], ["C", 0.0, 0.8333, 0.118], ["C", 0.0, 0.3333, 0.118], ["Si", 0.1667, 0.6667, 0.1573], ["Si", 0.3333, 0.0, 0.1573], ["Si", 0.1667, 0.1667, 0.1573], ["Si", 0.3333, 0.5, 0.1573], ["Si", 0.5, 0.8333, 0.1573], ["Si", 0.5, 0.3333, 0.1573], ["Si", 0.6667, 0.6667, 0.1573], ["Si", 0.8333, 0.0, 0.1573], ["Si", 0.6667, 0.1667, 0.1573], ["Si", 0.8333, 0.5, 0.1573], ["Si", 0.0, 0.8333, 0.1573], ["Si", 0.0, 0.3333, 0.1573], ["C", 1.0, 0.5, 0.1703], ["C", 0.1667, 0.8333, 0.1703], ["C", 0.0, 0.0, 0.1703], ["C", 0.1667, 0.3333, 0.1703], ["C", 0.3333, 0.6667, 0.1703], ["C", 0.3333, 0.1667, 0.1703], ["C", 0.5, 0.5, 0.1703], ["C", 0.6667, 0.8333, 0.1703], ["C", 0.5, 1.0, 0.1703], ["C", 0.6667, 0.3333, 0.1703], ["C", 0.8333, 0.6667, 0.1703], ["C", 0.8333, 0.1667, 0.1703], ["Si", 1.0, 0.5, 0.2097], ["Si", 0.1667, 0.8333, 0.2097], ["Si", 0.0, 0.0, 0.2097], ["Si", 0.1667, 0.3333, 0.2097], ["Si", 0.3333, 0.6667, 0.2097], ["Si", 0.3333, 0.1667, 0.2097], ["Si", 0.5, 0.5, 0.2097], ["Si", 0.6667, 0.8333, 0.2097], ["Si", 0.5, 1.0, 0.2097], ["Si", 0.6667, 0.3333, 0.2097], ["Si", 0.8333, 0.6667, 0.2097], ["Si", 0.8333, 0.1667, 0.2097], ["C", 0.1667, 0.6667, 0.2228], ["C", 0.3333, 0.0, 0.2228], ["C", 0.1667, 0.1667, 0.2228], ["C", 0.3333, 0.5, 0.2228], ["C", 0.5, 0.8333, 0.2228], ["C", 0.5, 0.3333, 0.2228], ["C", 0.6667, 0.6667, 0.2228], ["C", 0.8333, 0.0, 0.2228], ["C", 0.6667, 0.1667, 0.2228], ["C", 0.8333, 0.5, 0.2228], ["C", 0.0, 0.8333, 0.2228], ["C", 0.0, 0.3333, 0.2228], ["H", 0.1667, 0.6667, 0.2451], ["H", 0.3333, 0.0, 0.2451], ["H", 0.1667, 0.1667, 0.2451], ["H", 0.3333, 0.5, 0.2451], ["H", 0.5, 0.8333, 0.2451], ["H", 0.5, 0.3333, 0.2451], ["H", 0.6667, 0.6667, 0.2451], ["H", 0.8333, 0.0, 0.2451], ["H", 0.6667, 0.1667, 0.2451], ["H", 0.8333, 0.5, 0.2451], ["H", 0.0, 0.8333, 0.2451], ["H", 0.0, 0.3333, 0.2451], ["O", 0.7155, 0.6027, 0.6443], ["O", 0.9667, 0.9503, 0.733], ["Si", 0.6618, 0.298, 0.7026], ["O", 0.497, 0.9255, 0.8638], ["Si", 0.4961, 0.5112, 0.9335], ["O", 0.2907, 0.8453, 0.6494], ["O", 0.2985, 0.2799, 0.8266], ["Nb", 0.0552, 0.3693, 0.7819], ["O", 0.6355, 0.3569, 0.6104], ["O", 0.311, 0.4812, 0.6825], ["O", 0.6756, 0.3464, 0.9674], ["O", 0.494, 0.1638, 0.7049], ["O", 0.9328, 0.1671, 0.8092], ["O", 0.1693, 0.3175, 0.6047], ["Si", 0.331, 0.1283, 0.713], ["O", 0.7114, 0.4553, 0.718], ["O", 0.0088, 0.8344, 0.6485], ["O", 0.9435, 0.5747, 0.6469], ["O", 0.1768, 0.3314, 0.9669], ["Nb", 0.1302, 0.4568, 0.6936], ["Nb", 0.5835, 0.1761, 0.6403], ["O", 0.1615, 0.4343, 0.818], ["O", 0.3596, 0.7874, 0.9158], ["O", 0.9492, 0.6325, 0.9195], ["Si", 0.2838, 0.4229, 0.8352], ["O", 0.0207, 0.2169, 0.9243], ["Nb", 0.3047, 0.5624, 0.9], ["O", 0.0115, 0.057, 0.8546], ["O", 0.4027, 0.1129, 0.6517], ["Si", 0.0307, 0.4932, 0.639], ["O", 0.3267, 0.6588, 0.8682], ["O", 0.8143, 0.6451, 0.9666], ["O", 0.5731, 0.089, 0.7589], ["O", 0.2161, 0.3801, 0.8693], ["Si", 0.7344, 0.1407, 0.7456], ["O", 0.9911, 0.5263, 0.9644], ["Nb", 0.5002, 0.7784, 0.8394], ["O", 0.7507, 0.2287, 0.7166], ["O", 0.3205, 0.8437, 0.7551], ["Si", 0.808, 0.8884, 0.7475], ["O", 0.5042, 0.7825, 0.6473], ["O", 0.6818, 0.8304, 0.6024], ["O", 0.4969, 0.5059, 0.9666], ["Si", 0.0279, 0.857, 0.7173], ["O", 0.7944, 0.3368, 0.9198], ["Nb", 0.824, 0.1835, 0.9236], ["O", 0.504, 0.9847, 0.9663], ["O", 0.7144, 0.7161, 0.7381], ["Si", 0.3435, 0.7349, 0.6376], ["O", 0.1385, 0.5331, 0.9157], ["O", 0.8039, 0.1303, 0.6071], ["O", 0.5752, 0.5611, 0.6953], ["Nb", 0.6985, 0.9435, 0.6352], ["O", 0.1745, 0.8677, 0.6034], ["O", 0.0582, 0.3186, 0.7168], ["O", 0.9864, 0.3693, 0.6624], ["Si", 0.1586, 0.1696, 0.6163], ["O", 0.1661, 0.8273, 0.9649], ["O", 0.8227, 0.9357, 0.6559], ["Nb", 0.1754, 0.1837, 0.9433], ["O", 0.0173, 0.0297, 0.6021], ["O", 0.1634, 0.1193, 0.9056], ["Si", 0.5808, 0.4696, 0.6289], ["O", 0.3022, 0.1627, 0.603], ["O", 0.3409, 0.2786, 0.7029], ["O", 0.1777, 0.8522, 0.9063], ["O", 0.1663, 0.1208, 0.6471], ["O", 0.6439, 0.0656, 0.6572], ["Nb", 0.7865, 0.495, 0.9403], ["O", 0.4412, 0.566, 0.8355], ["Nb", 0.891, 0.989, 0.8163], ["O", 0.1817, 0.9789, 0.7008], ["O", 0.2025, 0.5842, 0.6475], ["O", 0.6488, 0.8237, 0.9667], ["O", 0.4339, 0.8087, 0.8096], ["O", 0.3361, 0.7079, 0.604], ["O", 0.4711, 0.1098, 0.9043], ["O", 0.3223, 0.1758, 0.9652], ["Nb", 0.0583, 0.1875, 0.8824], ["O", 0.1793, 0.632, 0.7145], ["Nb", 0.139, 0.7101, 0.9328], ["O", 0.5104, 0.0404, 0.6058], ["Nb", 0.2039, 0.9548, 0.6387], ["O", 0.6633, 0.992, 0.92], ["O", 0.8238, 0.8955, 0.7814], ["Si", 0.8858, 0.679, 0.6366], ["O", 0.8794, 0.182, 0.8836], ["O", 0.0093, 0.4755, 0.6055], ["O", 0.5099, 0.5129, 0.6038], ["O", 0.8736, 0.6854, 0.603], ["Nb", 0.2584, 0.0864, 0.8211], ["Nb", 0.3656, 0.956, 0.8856], ["O", 0.287, 0.0178, 0.8541], ["O", 0.0729, 0.9744, 0.8091], ["Si", 0.4248, 0.4253, 0.6841], ["Si", 0.7239, 0.6156, 0.7129], ["O", 0.7114, 0.8781, 0.8352], ["O", 0.6814, 0.3244, 0.6685], ["O", 0.3262, 0.0945, 0.7461], ["O", 0.3369, 0.3992, 0.9203], ["O", 0.7435, 0.9937, 0.7396], ["O", 0.6292, 0.496, 0.9215], ["O", 0.1123, 0.5642, 0.7668], ["O", 0.3402, 0.6886, 0.9655], ["O", 0.4584, 0.3897, 0.6523], ["Si", 0.1702, 0.6988, 0.745], ["Si", 0.4004, 0.015, 0.7633], ["O", 0.8866, 0.7281, 0.6997], ["O", 0.8274, 0.171, 0.9641], ["O", 0.0279, 0.0278, 0.9648], ["O", 0.5015, 0.6589, 0.9205], ["O", 0.3702, 0.0519, 0.7955], ["Nb", 0.5189, 0.849, 0.9433], ["O", 0.0626, 0.7643, 0.7397], ["O", 0.1634, 0.313, 0.7673], ["O", 0.8612, 0.2566, 0.7657]]}, "structure_after_r2scan": {"lattice_angstrom": [[9.228, 5.328, 0.0], [-9.228, 5.328, 0.0], [0.0, 0.0, 48.027]], "sites_fractional": [["Si", 0.9999, 0.4925, 0.5712], ["Si", 0.1661, 0.8378, 0.5706], ["Si", 0.9989, 0.0019, 0.5683], ["Si", 0.1649, 0.3301, 0.5708], ["Si", 0.3333, 0.6729, 0.571], ["Si", 0.3294, 0.1664, 0.5684], ["Si", 0.5003, 0.5018, 0.5699], ["Si", 0.6684, 0.8302, 0.5691], ["Si", 0.5006, 0.0042, 0.5715], ["Si", 0.661, 0.3349, 0.572], ["Si", 0.8391, 0.6681, 0.5701], ["Si", 0.8252, 0.1555, 0.5738], ["C", 0.163, 0.6666, 0.5585], ["C", 0.3337, 0.0005, 0.5574], ["C", 0.1659, 0.168, 0.5554], ["C", 0.3319, 0.5024, 0.5589], ["C", 0.5014, 0.8365, 0.558], ["C", 0.4983, 0.3338, 0.5574], ["C", 0.6687, 0.6638, 0.557], ["C", 0.8313, 0.9987, 0.5567], ["C", 0.6668, 0.1707, 0.5591], ["C", 0.8326, 0.4966, 0.5589], ["C", 0.0005, 0.8351, 0.5569], ["C", 0.996, 0.3256, 0.5586], ["Si", 0.1657, 0.6666, 0.5187], ["Si", 0.3334, 0.9997, 0.5181], ["Si", 0.1663, 0.1671, 0.5173], ["Si", 0.3327, 0.5003, 0.5187], ["Si", 0.5003, 0.8343, 0.5185], ["Si", 0.5002, 0.3333, 0.518], ["Si", 0.6674, 0.6661, 0.518], ["Si", 0.8331, 0.0005, 0.518], ["Si", 0.6673, 0.168, 0.519], ["Si", 0.8327, 0.4984, 0.5187], ["Si", 0.0001, 0.8336, 0.5179], ["Si", 0.9986, 0.3307, 0.5189], ["C", 0.1667, 0.5, 0.5052], ["C", 0.3333, 0.8333, 0.5052], ["C", 0.1667, 1.0, 0.5052], ["C", 0.3333, 0.3333, 0.5052], ["C", 0.5, 0.6667, 0.5052], ["C", 0.5, 0.1667, 0.5052], ["C", 0.6667, 0.5, 0.5052], ["C", 0.8333, 0.8333, 0.5052], ["C", 0.6667, 1.0, 0.5052], ["C", 0.8333, 0.3333, 0.5052], ["C", 0.0, 0.6667, 0.5052], ["C", 0.0, 0.1667, 0.5052], ["Si", 0.1667, 0.5, 0.4657], ["Si", 0.3333, 0.8333, 0.4657], ["Si", 0.1667, 1.0, 0.4657], ["Si", 0.3333, 0.3333, 0.4657], ["Si", 0.5, 0.6667, 0.4657], ["Si", 0.5, 0.1667, 0.4657], ["Si", 0.6667, 0.5, 0.4657], ["Si", 0.8333, 0.8333, 0.4657], ["Si", 0.6667, 1.0, 0.4657], ["Si", 0.8333, 0.3333, 0.4657], ["Si", 0.0, 0.6667, 0.4657], ["Si", 0.0, 0.1667, 0.4657], ["C", 0.1667, 0.6667, 0.4526], ["C", 0.3333, 0.0, 0.4526], ["C", 0.1667, 0.1667, 0.4526], ["C", 0.3333, 0.5, 0.4526], ["C", 0.5, 0.8333, 0.4526], ["C", 0.5, 0.3333, 0.4526], ["C", 0.6667, 0.6667, 0.4526], ["C", 0.8333, 0.0, 0.4526], ["C", 0.6667, 0.1667, 0.4526], ["C", 0.8333, 0.5, 0.4526], ["C", 0.0, 0.8333, 0.4526], ["C", 0.0, 0.3333, 0.4526], ["Si", 0.1667, 0.6667, 0.4133], ["Si", 0.3333, 0.0, 0.4133], ["Si", 0.1667, 0.1667, 0.4133], ["Si", 0.3333, 0.5, 0.4133], ["Si", 0.5, 0.8333, 0.4133], ["Si", 0.5, 0.3333, 0.4133], ["Si", 0.6667, 0.6667, 0.4133], ["Si", 0.8333, 0.0, 0.4133], ["Si", 0.6667, 0.1667, 0.4133], ["Si", 0.8333, 0.5, 0.4133], ["Si", 0.0, 0.8333, 0.4133], ["Si", 0.0, 0.3333, 0.4133], ["C", 1.0, 0.5, 0.4003], ["C", 0.1667, 0.8333, 0.4003], ["C", 0.0, 0.0, 0.4003], ["C", 0.1667, 0.3333, 0.4003], ["C", 0.3333, 0.6667, 0.4003], ["C", 0.3333, 0.1667, 0.4003], ["C", 0.5, 0.5, 0.4003], ["C", 0.6667, 0.8333, 0.4003], ["C", 0.5, 1.0, 0.4003], ["C", 0.6667, 0.3333, 0.4003], ["C", 0.8333, 0.6667, 0.4003], ["C", 0.8333, 0.1667, 0.4003], ["Si", 1.0, 0.5, 0.3609], ["Si", 0.1667, 0.8333, 0.3609], ["Si", 0.0, 0.0, 0.3609], ["Si", 0.1667, 0.3333, 0.3609], ["Si", 0.3333, 0.6667, 0.3609], ["Si", 0.3333, 0.1667, 0.3609], ["Si", 0.5, 0.5, 0.3609], ["Si", 0.6667, 0.8333, 0.3609], ["Si", 0.5, 1.0, 0.3609], ["Si", 0.6667, 0.3333, 0.3609], ["Si", 0.8333, 0.6667, 0.3609], ["Si", 0.8333, 0.1667, 0.3609], ["C", 0.1667, 0.6667, 0.3478], ["C", 0.3333, 0.0, 0.3478], ["C", 0.1667, 0.1667, 0.3478], ["C", 0.3333, 0.5, 0.3478], ["C", 0.5, 0.8333, 0.3478], ["C", 0.5, 0.3333, 0.3478], ["C", 0.6667, 0.6667, 0.3478], ["C", 0.8333, 0.0, 0.3478], ["C", 0.6667, 0.1667, 0.3478], ["C", 0.8333, 0.5, 0.3478], ["C", 0.0, 0.8333, 0.3478], ["C", 0.0, 0.3333, 0.3478], ["H", 0.1667, 0.6667, 0.3255], ["H", 0.3333, 0.0, 0.3255], ["H", 0.1667, 0.1667, 0.3255], ["H", 0.3333, 0.5, 0.3255], ["H", 0.5, 0.8333, 0.3255], ["H", 0.5, 0.3333, 0.3255], ["H", 0.6667, 0.6667, 0.3255], ["H", 0.8333, 0.0, 0.3255], ["H", 0.6667, 0.1667, 0.3255], ["H", 0.8333, 0.5, 0.3255], ["H", 0.0, 0.8333, 0.3255], ["H", 0.0, 0.3333, 0.3255], ["Si", 0.9983, 0.5035, 0.9987], ["Si", 0.1667, 0.8314, 0.9993], ["Si", 0.0029, 0.002, 0.9998], ["Si", 0.168, 0.3338, 0.0003], ["Si", 0.3341, 0.6681, 0.9995], ["Si", 0.3337, 0.168, 1.0], ["Si", 0.5001, 0.4995, 0.001], ["Si", 0.6666, 0.8313, 0.0019], ["Si", 0.5015, 0.9982, 0.0006], ["Si", 0.6683, 0.3335, 0.0014], ["Si", 0.8301, 0.6624, 0.0005], ["Si", 0.8343, 0.1678, 0.998], ["C", 0.1669, 0.6665, 0.0126], ["C", 0.3337, 0.9999, 0.0119], ["C", 0.1675, 0.1669, 0.0137], ["C", 0.3338, 0.5013, 0.0129], ["C", 0.5001, 0.8326, 0.014], ["C", 0.5, 0.3325, 0.0132], ["C", 0.6664, 0.6655, 0.0138], ["C", 0.8352, 0.0014, 0.0121], ["C", 0.6677, 0.1655, 0.0127], ["C", 0.8337, 0.4997, 0.0142], ["C", 0.9997, 0.8327, 0.0118], ["C", 0.9999, 0.3351, 0.0116], ["Si", 0.1665, 0.6663, 0.052], ["Si", 0.3332, 0.9998, 0.052], ["Si", 0.1668, 0.1666, 0.0526], ["Si", 0.3332, 0.5005, 0.0523], ["Si", 0.4995, 0.8329, 0.0528], ["Si", 0.4997, 0.3329, 0.0525], ["Si", 0.6665, 0.6661, 0.0528], ["Si", 0.834, 0.0008, 0.052], ["Si", 0.6672, 0.1663, 0.0522], ["Si", 0.8338, 0.5, 0.0527], ["Si", 0.9999, 0.8331, 0.052], ["Si", 0.9995, 0.3337, 0.0516], ["C", 0.1667, 0.5, 0.0654], ["C", 0.3333, 0.8333, 0.0654], ["C", 0.1667, 1.0, 0.0654], ["C", 0.3333, 0.3333, 0.0654], ["C", 0.5, 0.6667, 0.0654], ["C", 0.5, 0.1667, 0.0654], ["C", 0.6667, 0.5, 0.0654], ["C", 0.8333, 0.8333, 0.0654], ["C", 0.6667, 1.0, 0.0654], ["C", 0.8333, 0.3333, 0.0654], ["C", 0.0, 0.6667, 0.0654], ["C", 0.0, 0.1667, 0.0654], ["Si", 0.1667, 0.5, 0.1049], ["Si", 0.3333, 0.8333, 0.1049], ["Si", 0.1667, 1.0, 0.1049], ["Si", 0.3333, 0.3333, 0.1049], ["Si", 0.5, 0.6667, 0.1049], ["Si", 0.5, 0.1667, 0.1049], ["Si", 0.6667, 0.5, 0.1049], ["Si", 0.8333, 0.8333, 0.1049], ["Si", 0.6667, 1.0, 0.1049], ["Si", 0.8333, 0.3333, 0.1049], ["Si", 0.0, 0.6667, 0.1049], ["Si", 0.0, 0.1667, 0.1049], ["C", 0.1667, 0.6667, 0.118], ["C", 0.3333, 0.0, 0.118], ["C", 0.1667, 0.1667, 0.118], ["C", 0.3333, 0.5, 0.118], ["C", 0.5, 0.8333, 0.118], ["C", 0.5, 0.3333, 0.118], ["C", 0.6667, 0.6667, 0.118], ["C", 0.8333, 0.0, 0.118], ["C", 0.6667, 0.1667, 0.118], ["C", 0.8333, 0.5, 0.118], ["C", 0.0, 0.8333, 0.118], ["C", 0.0, 0.3333, 0.118], ["Si", 0.1667, 0.6667, 0.1573], ["Si", 0.3333, 0.0, 0.1573], ["Si", 0.1667, 0.1667, 0.1573], ["Si", 0.3333, 0.5, 0.1573], ["Si", 0.5, 0.8333, 0.1573], ["Si", 0.5, 0.3333, 0.1573], ["Si", 0.6667, 0.6667, 0.1573], ["Si", 0.8333, 0.0, 0.1573], ["Si", 0.6667, 0.1667, 0.1573], ["Si", 0.8333, 0.5, 0.1573], ["Si", 0.0, 0.8333, 0.1573], ["Si", 0.0, 0.3333, 0.1573], ["C", 1.0, 0.5, 0.1703], ["C", 0.1667, 0.8333, 0.1703], ["C", 0.0, 0.0, 0.1703], ["C", 0.1667, 0.3333, 0.1703], ["C", 0.3333, 0.6667, 0.1703], ["C", 0.3333, 0.1667, 0.1703], ["C", 0.5, 0.5, 0.1703], ["C", 0.6667, 0.8333, 0.1703], ["C", 0.5, 1.0, 0.1703], ["C", 0.6667, 0.3333, 0.1703], ["C", 0.8333, 0.6667, 0.1703], ["C", 0.8333, 0.1667, 0.1703], ["Si", 1.0, 0.5, 0.2097], ["Si", 0.1667, 0.8333, 0.2097], ["Si", 0.0, 0.0, 0.2097], ["Si", 0.1667, 0.3333, 0.2097], ["Si", 0.3333, 0.6667, 0.2097], ["Si", 0.3333, 0.1667, 0.2097], ["Si", 0.5, 0.5, 0.2097], ["Si", 0.6667, 0.8333, 0.2097], ["Si", 0.5, 1.0, 0.2097], ["Si", 0.6667, 0.3333, 0.2097], ["Si", 0.8333, 0.6667, 0.2097], ["Si", 0.8333, 0.1667, 0.2097], ["C", 0.1667, 0.6667, 0.2228], ["C", 0.3333, 0.0, 0.2228], ["C", 0.1667, 0.1667, 0.2228], ["C", 0.3333, 0.5, 0.2228], ["C", 0.5, 0.8333, 0.2228], ["C", 0.5, 0.3333, 0.2228], ["C", 0.6667, 0.6667, 0.2228], ["C", 0.8333, 0.0, 0.2228], ["C", 0.6667, 0.1667, 0.2228], ["C", 0.8333, 0.5, 0.2228], ["C", 0.0, 0.8333, 0.2228], ["C", 0.0, 0.3333, 0.2228], ["H", 0.1667, 0.6667, 0.2451], ["H", 0.3333, 0.0, 0.2451], ["H", 0.1667, 0.1667, 0.2451], ["H", 0.3333, 0.5, 0.2451], ["H", 0.5, 0.8333, 0.2451], ["H", 0.5, 0.3333, 0.2451], ["H", 0.6667, 0.6667, 0.2451], ["H", 0.8333, 0.0, 0.2451], ["H", 0.6667, 0.1667, 0.2451], ["H", 0.8333, 0.5, 0.2451], ["H", 0.0, 0.8333, 0.2451], ["H", 0.0, 0.3333, 0.2451], ["O", 0.7073, 0.5755, 0.6445], ["O", 0.9626, 0.8949, 0.7311], ["Si", 0.656, 0.2494, 0.702], ["O", 0.479, 0.8637, 0.8616], ["Si", 0.5078, 0.5056, 0.9343], ["O", 0.2744, 0.8121, 0.65], ["O", 0.2944, 0.2271, 0.8182], ["Nb", 0.0426, 0.307, 0.7779], ["O", 0.6345, 0.3428, 0.6092], ["O", 0.3018, 0.4267, 0.6799], ["O", 0.679, 0.3419, 0.9676], ["O", 0.489, 0.1126, 0.7039], ["O", 0.926, 0.1097, 0.8084], ["O", 0.1656, 0.3065, 0.6053], ["Si", 0.3238, 0.073, 0.7102], ["O", 0.7042, 0.401, 0.7195], ["O", 0.9904, 0.8095, 0.6498], ["O", 0.9419, 0.5548, 0.6471], ["O", 0.1749, 0.326, 0.9665], ["Nb", 0.1193, 0.4023, 0.6896], ["Nb", 0.5727, 0.1536, 0.6393], ["O", 0.1534, 0.3797, 0.8126], ["O", 0.3726, 0.776, 0.9152], ["O", 0.954, 0.6417, 0.9204], ["Si", 0.2691, 0.3592, 0.8304], ["O", 0.0294, 0.2166, 0.9226], ["Nb", 0.3134, 0.5627, 0.9068], ["O", 0.9735, 0.9883, 0.8568], ["O", 0.3922, 0.0811, 0.6523], ["Si", 0.0271, 0.4726, 0.6379], ["O", 0.3276, 0.5935, 0.8707], ["O", 0.8135, 0.64, 0.9668], ["O", 0.5611, 0.0242, 0.7553], ["O", 0.1904, 0.2962, 0.8614], ["Si", 0.7239, 0.0799, 0.7426], ["O", 0.9884, 0.5221, 0.9649], ["Nb", 0.4846, 0.7136, 0.8376], ["O", 0.743, 0.1743, 0.7145], ["O", 0.3126, 0.777, 0.752], ["Si", 0.8049, 0.8348, 0.746], ["O", 0.4987, 0.7621, 0.6474], ["O", 0.6811, 0.819, 0.6022], ["O", 0.4994, 0.4952, 0.9673], ["Si", 0.0196, 0.8006, 0.7146], ["O", 0.8113, 0.3397, 0.9195], ["Nb", 0.8346, 0.1813, 0.9226], ["O", 0.507, 0.9817, 0.9663], ["O", 0.7098, 0.6615, 0.7377], ["Si", 0.337, 0.7108, 0.6377], ["O", 0.1359, 0.5318, 0.918], ["O", 0.7961, 0.1194, 0.607], ["O", 0.5642, 0.5019, 0.6957], ["Nb", 0.6924, 0.9269, 0.635], ["O", 0.1716, 0.8651, 0.6048], ["O", 0.0417, 0.2611, 0.7122], ["O", 0.9757, 0.3362, 0.6587], ["Si", 0.1624, 0.159, 0.616], ["O", 0.1676, 0.8262, 0.9648], ["O", 0.8166, 0.9203, 0.656], ["Nb", 0.1709, 0.1723, 0.9439], ["O", 0.0177, 0.0228, 0.602], ["O", 0.1562, 0.0951, 0.9077], ["Si", 0.5764, 0.447, 0.6274], ["O", 0.3105, 0.1686, 0.6023], ["O", 0.3319, 0.2229, 0.7007], ["O", 0.1956, 0.8473, 0.9047], ["O", 0.1644, 0.102, 0.6466], ["O", 0.6336, 0.045, 0.6568], ["Nb", 0.7956, 0.4897, 0.9413], ["O", 0.4241, 0.505, 0.8328], ["Nb", 0.8798, 0.9308, 0.8157], ["O", 0.1725, 0.9254, 0.6966], ["O", 0.1994, 0.5542, 0.6468], ["O", 0.6563, 0.8231, 0.9678], ["O", 0.4105, 0.7401, 0.8086], ["O", 0.3322, 0.6963, 0.6041], ["O", 0.5003, 0.0899, 0.8987], ["O", 0.3224, 0.1712, 0.9654], ["Nb", 0.0421, 0.1393, 0.8808], ["O", 0.1696, 0.5745, 0.7109], ["Nb", 0.1406, 0.7097, 0.9327], ["O", 0.5054, 0.0257, 0.6054], ["Nb", 0.1885, 0.9264, 0.6421], ["O", 0.6744, 0.9847, 0.9208], ["O", 0.8232, 0.8456, 0.7797], ["Si", 0.8769, 0.6539, 0.6367], ["O", 0.8726, 0.1561, 0.8832], ["O", 0.0076, 0.4678, 0.6046], ["O", 0.5085, 0.5018, 0.6039], ["O", 0.8687, 0.6696, 0.6033], ["Nb", 0.2564, 0.0349, 0.8166], ["Nb", 0.3773, 0.9332, 0.8825], ["O", 0.298, 0.9938, 0.8512], ["O", 0.0635, 0.9185, 0.811], ["Si", 0.4162, 0.3723, 0.6824], ["Si", 0.715, 0.5584, 0.7127], ["O", 0.6932, 0.8153, 0.8321], ["O", 0.6746, 0.2954, 0.669], ["O", 0.3102, 0.0251, 0.7427], ["O", 0.3463, 0.3991, 0.9204], ["O", 0.7373, 0.9356, 0.7369], ["O", 0.635, 0.4836, 0.9219], ["O", 0.0969, 0.501, 0.7628], ["O", 0.3431, 0.6846, 0.9653], ["O", 0.4566, 0.3508, 0.6502], ["Si", 0.1601, 0.6369, 0.7415], ["Si", 0.3886, 0.9481, 0.7596], ["O", 0.875, 0.67, 0.6982], ["O", 0.8326, 0.169, 0.9637], ["O", 0.0231, 0.0205, 0.9652], ["O", 0.5194, 0.6584, 0.9237], ["O", 0.3572, 0.9824, 0.7917], ["Nb", 0.5307, 0.8489, 0.944], ["O", 0.0591, 0.7106, 0.7366], ["O", 0.1438, 0.2435, 0.7628], ["O", 0.8448, 0.1911, 0.7641]]}, "definitions": "The barrier for holes is the channel's valence edge less the insulator's, and that for electrons is the insulator's conduction edge less the channel's. By our own rule, the glass's valence edge passes over one filled level for every 20 anions, which in oxides usually puts it 0.2 to 0.7 eV under the highest, and with nitrogen can put it further. Its conduction edge passes over up to as many empty levels that are spread over fewer than ten atoms.", "run_times": ["r²SCAN and HSE06 on the channel's crystal (8 atoms): 8 s on 16 vCPUs (Intel Xeon).", "melt, quench and vibrations of the glass with PET-MAD, 6 runs (104 atoms): 958 to 1,610 s each on 4 vCPUs (AMD EPYC, Intel Xeon).", "r²SCAN relaxation of the glass in the DFT code, 6 runs (104 atoms): 196 to 941 s each on 16 vCPUs (AMD EPYC, Intel Xeon).", "levels of the glass in the DFT code, once with HSE06 and twice with dielectric-dependent PBE0, 6 runs (104 atoms): 243 to 630 s each on 16 vCPUs (AMD EPYC, Intel Xeon).", "melt and quench of the insulator on the channel with PET-MAD, 10 runs (284 atoms): 735 to 2,336 s each on 16 vCPUs (AMD EPYC, Intel Xeon).", "r²SCAN relaxation of the stack in the DFT code, 10 runs (380 atoms): 230 to 624 s each on 16 vCPUs (AMD EPYC, Intel Xeon)."]}